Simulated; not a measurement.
{"material": "Ta2Te3", "space_group": "C2/m (12)", "method": "Plane-wave PAW DFT in our DFT code, on a perfect, fully ordered crystal, which may really be disordered, or stable only at another pressure or temperature. The main method, r²SCAN, relaxed it at 0 K within its space group, and searched its primitive cell for a lower electronic or magnetic state. Its Fermi surface is in r²SCAN, PBEsol, LAK (the meta-GGA of Lebeda, Aschebrock and Kümmel), HSE06 and r²SCAN with spin–orbit coupling, all from that structure and any moments, with no further search. Spin–orbit coupling is left out unless it's named. The interpolated bands were cut into sheets at a row of energies, for a thermal mean at 295 K, and Chambers's formula was summed over the electrons' semiclassical orbits on them, without magnetic breakdown. Except in any section on phonons, the scattering isn't calculated. Every state is assumed to have either the same mean free path λ or the same relaxation time, whose size then cancels from the weak-field Hall coefficient. In r²SCAN with spin–orbit coupling the sheets are the program's coarser ones, since the run with the usual ones failed. The Hall tensors for assumed scattering in r²SCAN with spin–orbit coupling, at 295 K, and any bands' parts of them, come instead from further runs, in which our own code summed the weak-field limit of Chambers's formula over the sheets' triangles, with no orbits. Those sheets were cut at the usual accuracy, though in r²SCAN with spin–orbit coupling without the program's optional refinement.", "definitions": "The Hall tensor R is that of E = (R B) × J, and is negative for electrons. Its mean is a third of its trace. The Hall density is 1/|eR|, from that mean, and counts the carriers only for a single round pocket. ρλ is the resistivity times an equal path, and its mean is that of the mean conductivity. The Hall mobility is the size of the mean R over the mean resistivity, so in an anisotropic metal it mixes directions. It's left out where the anisotropy is extreme, or puts it above the mobility for every choice of axes. The ballistic conductance is per area of the named plane. x lies along a, y in the plane of a and b, and z at right angles to both.", "tests": "Our tests, as shares of a Hall tensor's largest component (or of 0.5e-10 m³/C, if that is more), for assumed scattering: in the main method, finer meshes and sheets moved about 4,000 metals' tensors at 0 K by a median 0.3%, about one in 100 by over 10%, and the worst by 56%. Our own sum over the triangles stands in for the orbits where the usual sheets failed, where ρλ differs over tenfold between directions, or where the tensors at 0 and 295 K lie very far apart. In PBEsol, VASP with BoltzTraP2 repeated 131 cells of up to 8 atoms within a median 2.5% for equal paths and 5% for equal times, though a tenth were over about 20% off, and the worst 73%. The finer settings moved the mean transverse magnetoresistance at 100 T nm by a median 0.3% of itself and up to 20%, where it's over 0.001%. HSE06's k-mesh is twice as coarse as the others', and neither it nor the phonons' meshes were tested.", "lab_check": "Our Hall coefficients missed their lab check, which was fixed beforehand for equal paths. In 15 nonmagnetic compounds at room temperature, two of them silicides and none an aluminide, the main method's differed from the measured ones by a median 59%, with one sign wrong, and 5 of 14 elements' signs were wrong too. For equal times the compounds' differed by 57%, with no sign wrong. With the phonons' own scattering they differed by 39%, with no sign wrong, in the 14 that gave a value. Most of the measurements are of films or were read off figures, and three doubtful ones were left out. Other studies of three of our worst misses, which we looked for only afterwards, differ from those used by up to tenfold and lie nearer to ours, so these figures may overstate our errors up to twofold.", "series": ["The Ta–Te system: Hall coefficients"], "doubts": ["Dispersion may matter to its structure, and was left out, so any weakly bound layers or chains may lie too far apart.", "Some of these results are doubtful; see the notes after them."], "with_the_phonons'_scattering": "Its phonons weren't calculated, so its stability is unchecked too.", "Hall_coefficient_at_295_K_for_assumed_scattering_1e-10_m3_C": {"r²SCAN": {"equal_mean_free_paths": {"xx": -16.2, "xz": -4.89, "yy": -17.2, "zx": -1.07, "zz": -2.52, "mean": -12.0}, "equal_relaxation_times": {"xx": -10.2, "xz": -7.56, "yy": -13.0, "zx": -3.04, "zz": -1.09, "mean": -8.11}}, "PBEsol": {"equal_mean_free_paths": {"xx": -19.1, "xz": -10.5, "yy": -16.2, "zx": -3.18, "zz": 0.273, "mean": -11.7}, "equal_relaxation_times": {"xx": -16.9, "xz": -12.6, "yy": -14.3, "zx": -4.23, "zz": -0.308, "mean": -10.5}}, "LAK": {"equal_mean_free_paths": {"xx": -15.8, "xz": -3.97, "yy": -19.2, "zx": -0.756, "zz": -3.34, "mean": -12.8}, "equal_relaxation_times": {"xx": -10.1, "xz": -6.52, "yy": -14.6, "zx": -2.52, "zz": -1.85, "mean": -8.85}}, "HSE06": {"equal_mean_free_paths": {"xx": -14.5, "xz": -1.48, "yy": -16.0, "zx": 0.086, "zz": -4.1, "mean": -11.5}, "equal_relaxation_times": {"xx": -5.22, "xz": -3.25, "yy": -12.2, "zx": -1.56, "zz": -2.52, "mean": -6.65}}, "r²SCAN with spin–orbit coupling": {"equal_mean_free_paths": {"xx": -27.1, "xz": -8.43, "yy": -20.7, "zx": -1.03, "zz": -2.67, "mean": -16.8}, "equal_relaxation_times": {"xx": -21.3, "xz": -11.8, "yy": -16.9, "zx": -3.06, "zz": -3.41, "mean": -13.9}}}, "its_mean_for_equal_paths": {"sign": "All 5 methods with a value have it negative, though they share that assumption.", "range_across_methods_1e-10_m3_C": 5.3, "as_percent_of_their_mean_size": 41.0}, "from_that_mean": {"r²SCAN": {"sign": "as of electrons", "Hall_density_1e22_per_cm3": 0.521, "Hall_density_per_atom": 0.144, "Hall_mobility_for_each_nm_of_path_cm2_V_s": 2.09}, "PBEsol": {"sign": "as of electrons", "Hall_density_1e22_per_cm3": 0.535, "Hall_density_per_atom": 0.148, "Hall_mobility_for_each_nm_of_path_cm2_V_s": 2.11}, "LAK": {"sign": "as of electrons", "Hall_density_1e22_per_cm3": 0.488, "Hall_density_per_atom": 0.135, "Hall_mobility_for_each_nm_of_path_cm2_V_s": 2.16}, "HSE06": {"sign": "as of electrons", "Hall_density_1e22_per_cm3": 0.542, "Hall_density_per_atom": 0.15, "Hall_mobility_for_each_nm_of_path_cm2_V_s": 1.93}, "r²SCAN with spin–orbit coupling": {"sign": "as of electrons", "Hall_density_1e22_per_cm3": 0.371, "Hall_density_per_atom": 0.103, "Hall_mobility_for_each_nm_of_path_cm2_V_s": 2.74}}, "by_band_in_r²SCAN_for_equal_paths": {"about": "The bands near the Fermi level, upwards in energy, but for those with next to no part. Two that a screw axis sticks together on a face of the zone count as one.", "bands": [{"percent_of_the_conductivity": 0.0, "part_of_the_mean_Hall_coefficient_1e-10_m3_C": 0.062}, {"percent_of_the_conductivity": 36.1, "part_of_the_mean_Hall_coefficient_1e-10_m3_C": 6.19}, {"percent_of_the_conductivity": 63.9, "part_of_the_mean_Hall_coefficient_1e-10_m3_C": -18.2}]}, "magnetoresistance": {"about": "The rise of the resistivity in a field, in % and to no finer than 0.001, for equal paths. It depends only on the field times the path. A mean is over fields and currents along x, y and z. These values have no lab check.", "transverse_mean": {"r²SCAN": {"100 T nm": 1.5, "1000 T nm": 51.0}, "PBEsol": {"100 T nm": 1.6, "1000 T nm": 54.0}, "LAK": {"100 T nm": 1.5, "1000 T nm": 51.0}, "HSE06": {"100 T nm": 1.5, "1000 T nm": 51.0}, "r²SCAN with spin–orbit coupling": {"100 T nm": 1.3, "1000 T nm": 52.0}}, "longitudinal_mean": {"r²SCAN": {"100 T nm": 0.69, "1000 T nm": 19.0}, "PBEsol": {"100 T nm": 0.77, "1000 T nm": 20.0}, "LAK": {"100 T nm": 0.7, "1000 T nm": 20.0}, "HSE06": {"100 T nm": 0.66, "1000 T nm": 18.0}, "r²SCAN with spin–orbit coupling": {"100 T nm": 0.47, "1000 T nm": 16.0}}, "in_r²SCAN_at_100_T_nm": {"field along x": {"current along x": 0.53, "current along y": 1.2, "current along z": 3.0}, "field along y": {"current along x": 0.57, "current along y": 0.36, "current along z": 1.6}, "field along z": {"current along x": 1.1, "current along y": 1.3, "current along z": 1.2}}}, "Fermi_surface": {"r²SCAN": {"rho_lambda_1e-16_ohm_m2": {"xx": 59.5, "xz": 14.1, "yy": 42.2, "zx": 14.1, "zz": 92.4, "mean": 57.3}, "mean_speed_1e5_m_s": 2.98, "ballistic_conductance_1e15_S_m2": {"(001)": 0.0964, "(100)": 0.107, "(010)": 0.154, "(110)": 0.154, "(101)": 0.0988, "(011)": 0.149, "(111)": 0.145}}, "PBEsol": {"rho_lambda_1e-16_ohm_m2": {"xx": 58.4, "xz": 17.0, "yy": 41.6, "zx": 17.0, "zz": 88.8, "mean": 55.4}, "mean_speed_1e5_m_s": 2.69, "ballistic_conductance_1e15_S_m2": {"(001)": 0.101, "(100)": 0.109, "(010)": 0.156, "(110)": 0.157, "(101)": 0.101, "(011)": 0.152, "(111)": 0.148}}, "LAK": {"rho_lambda_1e-16_ohm_m2": {"xx": 59.9, "xz": 13.3, "yy": 44.2, "zx": 13.3, "zz": 94.6, "mean": 59.1}, "mean_speed_1e5_m_s": 3.0, "ballistic_conductance_1e15_S_m2": {"(001)": 0.0936, "(100)": 0.105, "(010)": 0.147, "(110)": 0.149, "(101)": 0.0968, "(011)": 0.143, "(111)": 0.139}}, "HSE06": {"rho_lambda_1e-16_ohm_m2": {"xx": 60.8, "xz": 9.59, "yy": 42.2, "zx": 9.59, "zz": 102.0, "mean": 59.6}, "mean_speed_1e5_m_s": 3.52, "ballistic_conductance_1e15_S_m2": {"(001)": 0.0886, "(100)": 0.105, "(010)": 0.152, "(110)": 0.153, "(101)": 0.0957, "(011)": 0.146, "(111)": 0.142}}, "r²SCAN with spin–orbit coupling": {"rho_lambda_1e-16_ohm_m2": {"xx": 66.2, "xz": 18.1, "yy": 41.7, "zx": 18.1, "zz": 114.0, "mean": 61.3}, "mean_speed_1e5_m_s": 2.52, "ballistic_conductance_1e15_S_m2": {"(001)": 0.0816, "(100)": 0.0975, "(010)": 0.155, "(110)": 0.152, "(101)": 0.0857, "(011)": 0.15, "(111)": 0.142}}}, "at_0_K": {"Hall_coefficient_1e-10_m3_C": {"r²SCAN": {"equal_mean_free_paths": {"xx": -12.6, "xz": -3.21, "yy": -16.5, "zx": -0.547, "zz": -2.92, "mean": -10.7}, "equal_relaxation_times": {"xx": -9.62, "xz": -6.46, "yy": -13.7, "zx": -2.56, "zz": -1.26, "mean": -8.18}}, "PBEsol": {"equal_mean_free_paths": {"xx": -18.3, "xz": -7.51, "yy": -18.2, "zx": -2.07, "zz": -2.86, "mean": -13.1}, "equal_relaxation_times": {"xx": -18.9, "xz": -12.0, "yy": -15.5, "zx": -3.56, "zz": -0.84, "mean": -11.8}}, "LAK": {"equal_mean_free_paths": {"xx": -13.0, "xz": -2.67, "yy": -18.5, "zx": -0.318, "zz": -3.6, "mean": -11.7}, "equal_relaxation_times": {"xx": -10.5, "xz": -5.62, "yy": -15.1, "zx": -2.02, "zz": -2.04, "mean": -9.21}}, "HSE06": {"equal_mean_free_paths": {"xx": -15.4, "xz": -1.36, "yy": -15.6, "zx": 0.266, "zz": -4.11, "mean": -11.7}, "equal_relaxation_times": {"xx": -6.23, "xz": -2.94, "yy": -12.4, "zx": -1.3, "zz": -2.56, "mean": -7.08}}, "r²SCAN with spin–orbit coupling": {"equal_mean_free_paths": {"xx": -16.3, "xz": -3.07, "yy": -21.2, "zx": 0.369, "zz": -3.24, "mean": -13.6}, "equal_relaxation_times": {"xx": -23.3, "xz": -11.1, "yy": -16.8, "zx": -2.3, "zz": -3.55, "mean": -14.6}}}, "largest_change_of_a_component_with_finer_meshes_and_sheets_in_r²SCAN": {"equal_mean_free_paths": {"1e-10_m3_C": 0.057, "percent_of_the_largest_component": 0.3}, "equal_relaxation_times": {"1e-10_m3_C": 0.093, "percent_of_the_largest_component": 0.7}}}, "copper_calculated_likewise": {"Hall_coefficient_at_295_K_1e-10_m3_C": {"with_the_phonons'_scattering": {"r²SCAN": -0.399, "PBEsol": -0.389, "RPBE": -0.477}, "equal_mean_free_paths": {"r²SCAN": -0.357, "PBEsol": -0.358, "LAK": -0.35, "HSE06": -0.375}, "equal_relaxation_times": {"r²SCAN": -0.452, "PBEsol": -0.453, "LAK": -0.444, "HSE06": -0.472}}, "transverse_magnetoresistance_at_100_T_nm_percent": {"r²SCAN": 0.027, "PBEsol": 0.027, "LAK": 0.027, "HSE06": 0.028}}, "structure_in_r²SCAN": {"conventional_cell": {"lengths_A": [15.2267, 3.5329, 12.5206], "angles_deg": [90.0, 124.62, 90.0]}, "primitive_vectors_A": [[7.6134, -1.7665, 0.0], [7.6134, 1.7665, 0.0], [-7.1135, 0.0, 10.3036]], "fractional_sites": [["Ta", 0.0836, 0.0836, 0.1451], ["Ta", 0.9164, 0.9164, 0.8549], ["Ta", 0.2738, 0.2738, 0.6116], ["Ta", 0.7262, 0.7262, 0.3884], ["Te", 0.0725, 0.0725, 0.3597], ["Te", 0.9275, 0.9275, 0.6403], ["Te", 0.3053, 0.3053, 0.2897], ["Te", 0.6947, 0.6947, 0.7103], ["Te", 0.4011, 0.4011, 0.0271], ["Te", 0.5989, 0.5989, 0.9729]]}, "notes_on_the_results": {"doubts": ["In r²SCAN its ρλ differs 2.3-fold between directions, so a polycrystal's Hall coefficient can lie far from this mean."]}, "run_times": ["r²SCAN relaxation of the crystal, with a search for lower electronic states, in our DFT code (10 atoms): 615 s on 32 vCPUs (AMD EPYC 9755).", "r²SCAN Fermi sheets at 295 K, with their orbits in a magnetic field, in our DFT code (10 atoms): 209 s on 16 vCPUs (Intel Xeon).", "r²SCAN Fermi sheets at 0 K, with their orbits in a magnetic field, in our DFT code, 2 runs (10 atoms): 135 to 157 s each on 16 vCPUs (AMD EPYC, Intel Xeon).", "PBEsol Fermi sheets at 295 K, with their orbits in a magnetic field, in our DFT code (10 atoms): 324 s on 16 vCPUs (Intel Xeon).", "PBEsol Fermi sheets at 0 K, with their orbits in a magnetic field, in our DFT code (10 atoms): 190 s on 16 vCPUs (Intel Xeon).", "LAK Fermi sheets at 295 K, with their orbits in a magnetic field, in our DFT code (10 atoms): 145 s on 16 vCPUs (AMD EPYC).", "LAK Fermi sheets at 0 K, with their orbits in a magnetic field, in our DFT code (10 atoms): 100 s on 16 vCPUs (AMD EPYC).", "HSE06 Fermi sheets at 295 K, with their orbits in a magnetic field, in our DFT code (10 atoms): 261 s on 16 vCPUs (AMD EPYC).", "HSE06 Fermi sheets at 0 K, with their orbits in a magnetic field, in our DFT code (10 atoms): 333 s on 16 vCPUs (Intel Xeon).", "r²SCAN with spin–orbit coupling Fermi sheets at 295 K, with their orbits in a magnetic field, in our DFT code, in which at least one calculation stopped for want of memory, 2 runs: 326 to 1,043 s each on 16 vCPUs (AMD EPYC 9755, Intel Xeon).", "r²SCAN with spin–orbit coupling Fermi sheets at 295 K, with their orbits in a magnetic field, in our DFT code (10 atoms): 478 s on 32 vCPUs (Intel Xeon).", "r²SCAN with spin–orbit coupling Fermi sheets at 0 K, with their orbits in a magnetic field, in our DFT code, in which at least one calculation stopped for want of memory: 325 s on 16 vCPUs (Intel Xeon).", "r²SCAN with spin–orbit coupling Fermi sheets at 0 K, with their orbits in a magnetic field, in our DFT code (10 atoms): 179 s on 32 vCPUs (AMD EPYC).", "r²SCAN with spin–orbit coupling Fermi sheets at 295 K, for the sum over their triangles, in our DFT code, in which at least one calculation stopped for want of memory: 195 s on 16 vCPUs (AMD EPYC).", "r²SCAN with spin–orbit coupling Fermi sheets at 295 K, for the sum over their triangles, in our DFT code (10 atoms): 205 s on 32 vCPUs (AMD EPYC)."]}